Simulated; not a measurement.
{"series": "Permittivity and gap: anatase TiO₂ with 1 La for Ti and 1 M for Ti in 16 formula units, in the lowest arrangement found, stress-free", "what_changes": "M", "about": "These values are gathered from the members' own records, and the series may have further members that aren't given here. A pair of members is compared in the methods that have both. The methods disagree on it if two put it in opposite orders, each by more than any stated margin, and it's otherwise too close to tell if one is within that margin. Signs are counted likewise. A percentage is null where the mean size is within the margin. Agreement between methods doesn't show that they're right.", "quantities": [{"quantity": "1000 over the mean static permittivity", "methods_and_checks": ["DFT in VASP at 0 K, in small ordered cells, from structures that the learned potential PET-MAD proposed. Each functional has its own relaxations. A ferroelectric cell's permittivity is that of one frozen domain. So a dopant or strain that makes it more polar can lower it here, and yet raise it at room temperature, by bringing the Curie point nearer. No such permittivity has a check against measurements. Of the checks against measurements that bear on such cells, r²SCAN+rVV10 passed 1 and missed 3, as the members' records say. It missed the check of changes with doping and alloying. A doped cell is one arrangement in one shape of cell, either of which can decide the sign of a change."], "members": [{"member": "P", "note": "As the cell repeats, its added La and P atoms form endless rows of sites under 4 Å apart. By formal charges, its ions' shifts give a polarisation in µC/cm² of 7.2 in r²SCAN+rVV10, 6 in PBEsol and 7 in the LDA. Its own record lists a doubt.", "r²SCAN+rVV10": 25.6, "PBEsol": 23.0, "LDA": 27.1}, {"member": "Sb", "note": "By formal charges, its ions' shifts give a polarisation in µC/cm² of 7.3 in r²SCAN+rVV10, 7.2 in PBEsol and 7.5 in the LDA. Its own record lists a doubt.", "r²SCAN+rVV10": 25.5, "PBEsol": 23.6, "LDA": 14.0}, {"member": "Ta", "note": "By formal charges, its ions' shifts give a polarisation in µC/cm² of 3.4 in r²SCAN+rVV10, 3.4 in PBEsol and 3.2 in the LDA. Its own record lists a doubt.", "r²SCAN+rVV10": 28.9, "PBEsol": 27.2, "LDA": 30.4}, {"member": "V", "note": "By formal charges, its ions' shifts give a polarisation in µC/cm² of 8 in r²SCAN+rVV10, 7.5 in PBEsol and 8.5 in the LDA. Its own record lists a doubt.", "r²SCAN+rVV10": 23.2, "PBEsol": 22.2, "LDA": 16.3}], "agreement": {"margin": 0.4, "all methods": {"on_each_member's_sign": {"agree": 4, "disagree": 0}, "on_each_pair's_order": {"agree": 4, "disagree": 2}}, "PBEsol against r²SCAN+rVV10": {"on_each_member's_sign": {"agree": 4, "disagree": 0}, "on_each_pair's_order": {"agree": 5, "disagree": 0, "too_close_to_tell": 1}, "mean_difference": -1.8, "mean_absolute_difference_as_percent_of_the_mean_size": 7.0, "mean_absolute_difference_in_changes_between_members_as_percent_of_their_mean_size": 29.1}, "LDA against r²SCAN+rVV10": {"on_each_member's_sign": {"agree": 4, "disagree": 0}, "on_each_pair's_order": {"agree": 4, "disagree": 1, "too_close_to_tell": 1}, "mean_difference": -3.85, "mean_absolute_difference_as_percent_of_the_mean_size": 20.7, "mean_absolute_difference_in_changes_between_members_as_percent_of_their_mean_size": 275.6}}}, {"quantity": "the permittivity between fields of ±1 MV/cm along the most polarisable axis", "methods_and_checks": ["DFT in VASP at 0 K, in small ordered cells, from structures that the learned potential PET-MAD proposed. Each functional has its own relaxations. Of the checks against measurements that bear on such cells, r²SCAN+rVV10 passed none and missed 1, as the members' records say. A doped cell is one arrangement in one shape of cell, either of which can decide the sign of a change."], "members": [{"member": "P", "note": "As the cell repeats, its added La and P atoms form endless rows of sites under 4 Å apart. Its own record lists a doubt.", "r²SCAN+rVV10": 50.4, "PBEsol": 55.0, "LDA": 46.0}, {"member": "Sb", "note": "The field switches it in r²SCAN+rVV10 and PBEsol. Its own record lists a doubt.", "r²SCAN+rVV10": 75.6, "PBEsol": 81.3, "LDA": 63.6}, {"member": "Ta", "note": "Its own record lists a doubt.", "r²SCAN+rVV10": 40.6, "PBEsol": 43.3, "LDA": 38.3}, {"member": "V", "note": "The field switches it in r²SCAN+rVV10 and PBEsol. Its own record lists a doubt.", "r²SCAN+rVV10": 116.0, "PBEsol": 86.5, "LDA": 90.8}], "agreement": {"margin": 2.6, "all methods": {"on_each_member's_sign": {"agree": 4, "disagree": 0}, "on_each_pair's_order": {"agree": 6, "disagree": 0}}, "PBEsol against r²SCAN+rVV10": {"on_each_member's_sign": {"agree": 4, "disagree": 0}, "on_each_pair's_order": {"agree": 6, "disagree": 0}, "mean_difference": -4.12, "mean_absolute_difference_as_percent_of_the_mean_size": 15.0, "mean_absolute_difference_in_changes_between_members_as_percent_of_their_mean_size": 42.8}, "LDA against r²SCAN+rVV10": {"on_each_member's_sign": {"agree": 4, "disagree": 0}, "on_each_pair's_order": {"agree": 6, "disagree": 0}, "mean_difference": -11.0, "mean_absolute_difference_as_percent_of_the_mean_size": 15.5, "mean_absolute_difference_in_changes_between_members_as_percent_of_their_mean_size": 30.4}}}, {"quantity": "the gap, in eV", "methods_and_checks": ["DFT in VASP at 0 K, in small ordered cells, from structures that the learned potential PET-MAD proposed. Each functional has its own relaxations, but for the hybrids and any G₀W₀, which are on the r²SCAN+rVV10 structures. Of the checks against measurements that bear on such cells, HSE06 passed 1 and missed none, as the members' records say. A doped cell is one arrangement in one shape of cell, either of which can decide the sign of a change."], "members": [{"member": "P", "note": "As the cell repeats, its added La and P atoms form endless rows of sites under 4 Å apart. Its own record lists a doubt.", "r²SCAN+rVV10": 2.45, "PBEsol": 2.05, "LDA": 2.03, "HSE06": 3.6, "dielectric-dependent hybrid": 3.58}, {"member": "Sb", "note": "Its own record lists a doubt.", "r²SCAN+rVV10": 2.5, "PBEsol": 2.1, "LDA": 2.04, "HSE06": 3.64, "dielectric-dependent hybrid": 3.6}, {"member": "Ta", "note": "Its own record lists a doubt.", "r²SCAN+rVV10": 2.35, "PBEsol": 1.97, "LDA": 1.91, "HSE06": 3.48, "dielectric-dependent hybrid": 3.46}, {"member": "V", "note": "Its own record lists a doubt.", "r²SCAN+rVV10": 2.22, "PBEsol": 1.95, "LDA": 1.9, "HSE06": 3.45, "dielectric-dependent hybrid": 3.35}], "agreement": {"margin": 0.02, "all methods": {"on_each_member's_sign": {"agree": 4, "disagree": 0}, "on_each_pair's_order": {"agree": 4, "disagree": 0, "too_close_to_tell": 2}}, "PBEsol against r²SCAN+rVV10": {"on_each_member's_sign": {"agree": 4, "disagree": 0}, "on_each_pair's_order": {"agree": 5, "disagree": 0, "too_close_to_tell": 1}, "mean_difference": -0.363, "mean_absolute_difference_as_percent_of_the_mean_size": 15.2, "mean_absolute_difference_in_changes_between_members_as_percent_of_their_mean_size": 43.6}, "LDA against r²SCAN+rVV10": {"on_each_member's_sign": {"agree": 4, "disagree": 0}, "on_each_pair's_order": {"agree": 4, "disagree": 0, "too_close_to_tell": 2}, "mean_difference": -0.41, "mean_absolute_difference_as_percent_of_the_mean_size": 17.2, "mean_absolute_difference_in_changes_between_members_as_percent_of_their_mean_size": 46.8}, "HSE06 against r²SCAN+rVV10": {"on_each_member's_sign": {"agree": 4, "disagree": 0}, "on_each_pair's_order": {"agree": 6, "disagree": 0}, "mean_difference": 1.16, "mean_absolute_difference_as_percent_of_the_mean_size": 48.8, "mean_absolute_difference_in_changes_between_members_as_percent_of_their_mean_size": 33.0}, "dielectric-dependent hybrid against r²SCAN+rVV10": {"on_each_member's_sign": {"agree": 4, "disagree": 0}, "on_each_pair's_order": {"agree": 5, "disagree": 0, "too_close_to_tell": 1}, "mean_difference": 1.12, "mean_absolute_difference_as_percent_of_the_mean_size": 47.0, "mean_absolute_difference_in_changes_between_members_as_percent_of_their_mean_size": 11.7}}}]}